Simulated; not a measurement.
{"formula": "BaEr2CuO5", "space_group": "Pnma", "property": "the electronic and static permittivities, Born charges and optical vibrations at Γ", "method": {"name": "the dielectric response, starting from the crystal as relaxed in HSEsol", "program": "Our DFT code and perhaps", "run_in": "HSEsol", "as_run": ["Our DFT code calculated the response to a field by perturbation theory in HSEsol, for the relaxed crystal, in its magnetic order and averaged over that order's domains."], "by_quantity": ["birefringence: HSEsol, of the electrons alone, at long wavelengths; in size", "refractive index: HSEsol, of the electrons alone, at long wavelengths"], "in_general": "Perturbation theory gives the electronic permittivity and, except in most magnets, the Born charges. Where it can't take the ground state's functional, another stands in. Harmonic vibrations give the ions' part. Against measurements, r²SCAN's electronic permittivity was typically 5% off (HSE06's 2%), at worst 31% high or 66% low, and the top frequency 3%. Across 120 crystals, r²SCAN's static permittivity was typically 4% off below 20, and 21% above. Our DFT code gives the electrons' response and force constants. A repeat uses VASP. Our own scripts take slopes where runs give only forces or Berry phases, impose symmetry and sum rules, find the modes, and apply Gonze and Lee's formulas.", "caveats": ["Our PAW files hold the 4f electrons of Er in the core, as those of a trivalent ion, so its 4f moments and levels are left out unless a method treats that shell by name."]}, "structure": {"cell": {"a": 11.938, "b": 5.558, "c": 7.004}, "sites": [["Ba", "4c", 0.0957, 0.25, 0.0699], ["Er", "4c", 0.2117, 0.25, 0.6166], ["Er", "4c", 0.4259, 0.25, 0.8974], ["Cu", "4c", 0.3398, 0.25, 0.2865], ["O", "4c", 0.3992, 0.25, 0.5827], ["O", "8d", 0.0676, -0.006, 0.664], ["O", "8d", 0.2275, 0.0035, 0.3574]], "relaxed_in": "HSEsol", "starting_structure": "a measured one from the Crystallography Open Database"}, "values": {"electronic_permittivity": 4.26, "static_permittivity": null, "refractive_index": 2.063, "birefringence": 0.058, "lowest_optical_vibration_at_Γ_in_cm⁻¹": null, "highest_vibration_at_Γ_without_the_longitudinal_shift_in_cm⁻¹": null, "highest_vibration_at_Γ_with_the_longitudinal_shift_in_cm⁻¹": null}, "notes_on_the_results": {"notes": ["Our DFT code calculated the response to a field by perturbation theory in HSEsol, for the relaxed crystal, in its magnetic order and averaged over that order's domains.", "Electronic permittivity ε∞, with the ions held: 4.35 along a, 4.31 along b and 4.11 along c, with a mean of 4.26. Well below the gap and above the vibrations, the mean gives a refractive index of 2.063, and the birefringence is 0.058.", "Born charges in e, as means over directions, with their range over an element's sites: Ba +2.80, Er +3.66 to +3.94, Cu +1.72, O −2.59 to −2.36.", "The run for the vibrations at Γ was stopped at our time limit, so neither they nor the static permittivity are given."]}, "run_times": {"this_calculation": ["Our DFT code, HSEsol DFPT Γ-point phonons with their ground state, unfinished (72 atoms, 4 k-points, spin-polarised): 15 h on 32 vCPUs (Intel Xeon).", "Our DFT code, HSEsol single point (72 atoms, 6 k-points, spin-polarised): 4.0 h on 16 vCPUs (Intel Xeon).", "Our DFT code, HSEsol DFPT permittivity and Born charges with their ground state (72 atoms, 6 k-points, spin-polarised): 7.4 h on 32 vCPUs (AMD EPYC).", "Together these used 782 vCPU-hours."]}}